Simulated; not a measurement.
{"title": "an adsorbed IrBr₂ taking Br from the terrace, and leaving as IrBr₃, on Ir(111) with 4 Br on the cell's terrace", "sort": "a metal adatom's uptake of a ligand, and its desorption", "process": "chemical etching, by neutral molecules or atoms in a vacuum, with no ions, light or solvent", "equation": "*IrBr₂ + *Br → IrBr₃(g)", "notation": "A star marks an atom or group that is bound to the metal, and (g) one molecule in the gas. The adatom is written with every ligand that touches it, whether or not that also touches the terrace.", "surface": "Ir(111), with one Ir adatom as *IrBr₂, and 4 further Br on the terrace in each cell (3.9 per nm²). A learned potential relaxed 240 arrangements, and DFT 3 of the lowest that have just those ligands on the adatom, a further Br near it and a whole terrace. The lowest that kept those ligands and the terrace in DFT is used, and another form may be lower.", "series": [{"series": "A metal's adatom takes a ligand from the terrace and desorbs (the element that it takes: Br; the atoms of that element that it already has: 2; its other ligands, which are O atoms: 0; the atoms of that element on the cell's terrace: 4)", "what_changes": "the metal and its face", "here": "Ir on Ir(111)"}, {"series": "A metal's adatom takes a ligand from the terrace and desorbs (the metal and its face: Ir on Ir(111); the atoms of that element that it already has: 2; its other ligands, which are O atoms: 0; the atoms of that element on the cell's terrace: 4)", "what_changes": "the element that it takes", "here": "Br"}, {"series": "A metal's adatom takes a ligand from the terrace and desorbs (the metal and its face: Ir on Ir(111); the element that it takes: Br; its other ligands, which are O atoms: 0; the atoms of that element on the cell's terrace: 4)", "what_changes": "the atoms of that element that it already has", "here": 2}, {"series": "A metal's adatom takes a ligand from the terrace and desorbs (the metal and its face: Ir on Ir(111); the element that it takes: Br; the atoms of that element that it already has: 2; its other ligands, which are O atoms: 0)", "what_changes": "the atoms of that element on the cell's terrace", "here": 4}], "method": {"slab": "The slab was cut from the bulk crystal, with 4 atomic layers. The lowest 2 are held at the bulk's places. For this record DFT relaxed all but the 32 held atoms of the slab's 71 (Ir₆₅Br₆), in a periodic cell of 10.84 by 10.84 Å at 120° (1.02 nm²) that is 22.5 Å high.", "dft": "Plane-wave PAW DFT, with a cutoff of 570 eV (around which the plane waves fade out), a 3×3 mesh of k-points shifted from Γ by 0.5 and 0.5 of a step, Gaussian smearing of 0.2 eV and a dipole correction. Each gas is one molecule in a box, at the same cutoff. Structures were converged on r²SCAN+rVV10's own forces, to 0.03 eV/Å unless a doubt says otherwise, by our optimiser, in which a learned potential only chooses the next point. Each energy is then a single point with a search for lower electronic states, magnetic ones included. The values in rev-vdW-DF2 and RPBE are such single points on r²SCAN+rVV10's structures, and not those methods' own minima or saddles. RPBE has no dispersion term, so can put a state that dispersion binds, as it does a large adsorbed molecule, far too high.", "search": "Paths were searched with the potential PET-MAD (PET-MAD-S 1.6, learned from r²SCAN without spin), with D3(BJ) added. From 8 choices of reacting atoms it relaxed 420 poses with the bonds half made, tried to climb from 48 of them to saddles, and drove the bonds from 40 other starts, and found 55 paths, repeats included. The choices were of these sorts: with Br pulled along the terrace; with Br pulled off the terrace. 6 of the lowest paths were then tried in DFT. The record gives the lowest, preferring those without side reactions. Each saddle has a negative curvature in DFT, and was followed down on both sides. A lower path, or another reaction altogether, may exist. Beside those counts, a second search from 73 new starts, with another learned potential, offered DFT two further paths. Lastly, a learned potential tried 243 hops, turns and uptakes, in search of a lower route, with any minima that the terrace's symmetry or an exchange of like atoms relates taken as one. That gave none that DFT confirmed as clearly lower.", "zero_point_terms": "They are harmonic, from the vibrations of 9 atoms at and around the reacting bonds, with all the others held.", "warnings": "The optimiser's points go through the program's interface for dynamics, which can warn of a trajectory's energy whenever the search jumps to an unrelated structure. A real change of electronic state at a given structure shows against its single point, and is then listed as a doubt."}, "known_errors": ["This sort of step hasn't been checked against measurements. In a related check of 14 measured bonds of H, O, Cl and I atoms to metals, r²SCAN+rVV10 overbound by a mean 12% (28% in the four with a halogen), where RPBE erred by 5%.", "In 25 such steps whose site and path were searched again, from other seeds and harder, the barrier moved by a mean 0.09 eV (16%). It fell by 0.1 to 0.2 eV in four, and rose by 0.1 to 0.5 eV in six. ", "Energies are electronic ones, extrapolated to no smearing, with no zero-point, thermal or entropy terms and no spin–orbit coupling. They hold for this slab and coverage, and the slab's size wasn't varied for this case.", "The adatom stands for one that a step edge, an ion or earlier etching has supplied, and the cost of making it isn't included. Real metals often etch through a thicker reacted layer, or as dimers and trimers, which weren't calculated.", "In tests on other adsorbates, a slab of six planes bound them more strongly than this one, by a mean 0.11 eV in r²SCAN+rVV10 (5% for CO)."], "doubts": ["The leaving molecule has an open shell, for which semilocal DFT without spin–orbit coupling is less sure. That bears only on the energies to the gas.", "Some of these results are doubtful; see the notes after them."], "reacting_bonds": {"mechanism_searched": "The adatom binds one more Br, which may also stay bound to the terrace. The path ends at the adsorbed IrBr₃, if that has a minimum, and the desorption is then given only as an energy.", "bonds_to_form": ["Ir65–Br70"], "bonds_free_to_break_or_stay": ["Ir54–Br70", "Ir50–Br70"]}, "outcome": "One saddle was found on the path. The step's largest rise is from the surface before the step to the products apart. The barrier's saddle is that of the approach across the terrace, with the new bond's atoms still 3.7 Å apart. The barrier counts from before a move of 1.7 Å to the path's start, whose own saddle wasn't located. At the path's end the new ligand is on 1 terrace atom.", "values": [{"quantity": "barrier", "definition": "The energy of the saddle less that of the surface before the step.", "eV": {"r²SCAN+rVV10": 0.15, "rev-vdW-DF2": 0.13, "RPBE": 0.12}, "agreement": "The slab's 2 methods with dispersion span 0.02 eV, or 13% of r²SCAN+rVV10's value.", "zero_point_term_to_add_eV": {"r²SCAN+rVV10": 0.0}}, {"quantity": "reverse barrier", "definition": "The energy of the saddle less that of the path's end.", "eV": {"r²SCAN+rVV10": 0.09, "rev-vdW-DF2": 0.11, "RPBE": 0.09}, "agreement": "The slab's 2 methods with dispersion span 0.02 eV.", "zero_point_term_to_add_eV": {"r²SCAN+rVV10": 0.0}}, {"quantity": "largest rise", "definition": "Each method's own largest rise from one state to a later one, between the reactants and the products, among the states that it calculated. In r²SCAN+rVV10 it's from the surface before the step to the products apart.", "eV": {"r²SCAN+rVV10": 4.97, "rev-vdW-DF2": 4.64, "RPBE": 2.65}, "agreement": "The slab's 2 methods with dispersion span 0.33 eV, or 7% of r²SCAN+rVV10's value.", "zero_point_term_to_add_eV": {"r²SCAN+rVV10": -0.02}}, {"quantity": "reaction energy", "definition": "The energy of the products apart less that of the surface before the step. It's negative where the step releases energy. The surface after is the lowest of 3 relaxed forms.", "eV": {"r²SCAN+rVV10": 4.97, "rev-vdW-DF2": 4.64, "RPBE": 2.65}, "agreement": "The slab's 2 methods with dispersion agree on the sign, and span 0.33 eV, or 7% of r²SCAN+rVV10's value. RPBE, without dispersion, has the same sign as r²SCAN+rVV10.", "zero_point_term_to_add_eV": {"r²SCAN+rVV10": -0.02}}, {"quantity": "reaction energy before anything leaves", "definition": "The energy of the path's end less that of the surface before the step. The path's end may not be the adsorbed product's lowest form.", "eV": {"r²SCAN+rVV10": 0.06, "rev-vdW-DF2": 0.02, "RPBE": 0.03}, "agreement": "The slab's 2 methods with dispersion agree on the sign, and span 0.04 eV.", "zero_point_term_to_add_eV": {"r²SCAN+rVV10": 0.0}}, {"quantity": "desorption energy of what leaves", "definition": "The energy of the products apart less that of the path's end. It includes the surface's relaxation afterwards, and no barrier to it was searched for. The path's end may not be the adsorbed product's lowest form.", "eV": {"r²SCAN+rVV10": 4.9, "rev-vdW-DF2": 4.61, "RPBE": 2.62}, "agreement": "The slab's 2 methods with dispersion agree on the sign, and span 0.29 eV, or 6% of r²SCAN+rVV10's value. RPBE, without dispersion, has the same sign as r²SCAN+rVV10.", "zero_point_term_to_add_eV": {"r²SCAN+rVV10": -0.02}}, {"quantity": "reaction energy to the lowest adsorbed product found", "definition": "The energy of the lowest adsorbed product of a separate search, to which no path was calculated, less that of the surface before the step. In it the adatom is on 3 terrace atoms, and has Br at 2.51 Å (on 1 terrace atom), Br at 2.51 Å (on 1 terrace atom) and Br at 2.51 Å (on 1 terrace atom). r²SCAN+rVV10 chose that product, and in RPBE the path's end is lower.", "eV": {"r²SCAN+rVV10": -0.08, "rev-vdW-DF2": -0.04}}, {"quantity": "desorption energy from the lowest adsorbed product found", "definition": "The energy of the products apart less that of this adsorbed product. No barrier to it was searched for. r²SCAN+rVV10 chose that product, and in RPBE the path's end is lower.", "eV": {"r²SCAN+rVV10": 5.05, "rev-vdW-DF2": 4.68}}], "rate_constants": {"about": "log₁₀ of rates in s⁻¹ over one saddle at one site, by harmonic transition-state theory. Each takes its method's energies, and r²SCAN+rVV10's quantum vibrations of the atoms that the zero-point terms cover, with those under 50 cm⁻¹ raised to that. The spread is that of the methods with dispersion. It isn't the whole error, since tunnelling, other paths, anharmonic motion and the other atoms' entropy are left out. None is given where a barrier is too low for the theory, or from a molecule that the method binds by under 3kT. They haven't been checked against measurements, and aren't rates of growth or etching.", "tables": [{"of": "From the surface before the step over the saddle. The products lie above this saddle, so the whole step can be far slower.", "rates": [{"celsius": 25, "log10_per_second": {"r²SCAN+rVV10": 9.7, "rev-vdW-DF2": 10.0, "RPBE": 10.3}, "spread_in_decades": 0.3}, {"celsius": 250, "log10_per_second": {"r²SCAN+rVV10": 10.8, "rev-vdW-DF2": 11.0, "RPBE": 11.1}, "spread_in_decades": 0.2}, {"celsius": 600, "log10_per_second": {"r²SCAN+rVV10": 11.4, "rev-vdW-DF2": 11.5, "RPBE": 11.6}, "spread_in_decades": 0.1}]}, {"of": "Backwards from the path's end over the saddle.", "rates": [{"celsius": 25, "log10_per_second": {"r²SCAN+rVV10": 10.6, "rev-vdW-DF2": 10.3, "RPBE": 10.6}, "spread_in_decades": 0.3}, {"celsius": 250, "log10_per_second": {"r²SCAN+rVV10": 11.2, "rev-vdW-DF2": 11.0, "RPBE": 11.3}, "spread_in_decades": 0.2}, {"celsius": 600, "log10_per_second": {"r²SCAN+rVV10": 11.6, "rev-vdW-DF2": 11.5, "RPBE": 11.6}, "spread_in_decades": 0.1}]}]}, "notes": ["In the surface after the step the other adsorbed Br atoms are in the lowest arrangement that was relaxed for this record, so the energies to the gas include their rearranging.", "In rev-vdW-DF2 the atoms' moments differ much from r²SCAN+rVV10's in the surface after the step.", "In RPBE the atoms' moments differ much from r²SCAN+rVV10's in the surface after the step."], "states": {"about": "All of these are r²SCAN+rVV10's, unless a key names another method. An atom's number is its place in the cell, and a bonded neighbour is any atom within about 1.3 times the sum of the covalent radii, which at a saddle can be a mere contact. Energies count from the surface before the step, with any arriving gas far away. An imaginary wavenumber is from DFT's curvature along a direction that the optimiser's model gave, so its size is a lower limit. Atoms' moments are Hirshfeld's. Where a molecule has no bound empty level, its LUMO is a state of its box. A d band's centre is taken from 10 eV below the Fermi level to 5 eV above. The dipole is the whole cell's, and is positive where its positive end is on top.", "in_order": [{"state": "the surface before the step", "is": "a minimum", "energy_eV": 0.0, "lengths_Å": {"Ir65–Br70": 4.94, "Ir54–Br70": 2.57, "Ir50–Br70": 2.58}, "bonded_neighbours_Å": {"Ir50": "Br70 2.58, 9 Ir at 2.65 to 2.74", "Ir54": "Br70 2.57, 9 Ir at 2.66 to 2.73", "Ir65": "Br66 2.37, Br67 2.72, Ir52 2.46, Ir56 2.46, Ir53 2.48", "Br70": "Ir54 2.57, Ir50 2.58"}, "bader_charges_e": {"Ir50": 0.05, "Ir54": 0.05, "Ir65": 0.25, "Br70": -0.25}, "work_function_eV": 5.39, "d_band_centres_from_the_fermi_level_eV": {"Ir50": -2.62, "Ir54": -2.67, "Ir65": -2.16}, "dipole_e_Å": 0.14}, {"state": "the path's start", "is": "a minimum", "energy_eV": -0.02, "lengths_Å": {"Ir65–Br70": 4.54, "Ir54–Br70": 3.44, "Ir50–Br70": 2.57}, "other_bonds_since_the_reactants": "Ir49–Br70, Ir54–Br71 and Ir60–Br68 formed, and Ir49–Br68 and Ir60–Br71 parted"}, {"state": "the saddle", "is": "a saddle", "energy_eV": 0.15, "lengths_Å": {"Ir65–Br70": 3.7, "Ir54–Br70": 3.39, "Ir50–Br70": 3.26}, "angles_deg": {"Ir54–Br70–Ir65": 81, "Ir50–Br70–Ir65": 120}, "imaginary_wavenumber_per_cm": 36, "bonded_neighbours_Å": {"Ir50": "9 Ir at 2.64 to 2.74", "Ir54": "9 Ir at 2.63 to 2.74, Br71 2.67", "Ir65": "Br66 2.37, Br67 2.78, Ir56 2.44, Ir52 2.47, Ir53 2.49", "Br70": "Ir49 2.48"}, "bader_charges_e": {"Ir50": 0.01, "Ir54": 0.05, "Ir65": 0.26, "Br70": -0.32}, "work_function_eV": 5.47, "dipole_e_Å": 0.1, "other_bonds_since_the_reactants": "Ir49–Br70, Ir54–Br71 and Ir60–Br68 formed, and Ir49–Br68 and Ir60–Br71 parted"}, {"state": "the path's end", "is": "a minimum", "energy_eV": 0.06, "lengths_Å": {"Ir65–Br70": 2.78, "Ir54–Br70": 3.7, "Ir50–Br70": 4.01}, "bonded_neighbours_Å": {"Ir50": "9 Ir at 2.65 to 2.72", "Ir54": "Br71 2.62, 9 Ir at 2.63 to 2.75", "Ir65": "Br66 2.39, Br70 2.78, Br67 2.84, Ir56 2.46, Ir53 2.47, Ir52 2.50", "Br70": "Ir49 2.51, Ir65 2.78"}, "bader_charges_e": {"Ir50": -0.03, "Ir54": 0.04, "Ir65": 0.31, "Br70": -0.28}, "work_function_eV": 5.5, "dipole_e_Å": 0.08, "other_bonds_since_the_reactants": "Ir49–Br70, Ir54–Br71 and Ir60–Br68 formed, and Ir49–Br68 and Ir60–Br71 parted"}, {"state": "the surface after the step", "is": "a minimum", "bonded_neighbours_Å": {"Ir50": "9 Ir at 2.66 to 2.74", "Ir54": "Br71 2.61, 9 Ir at 2.62 to 2.76"}, "bader_charges_e": {"Ir50": -0.07, "Ir54": 0.02}, "moments_muB": {"cell": 1.53, "Ir50": 0.0, "Ir54": 0.02}, "work_function_eV": 4.87, "dipole_e_Å": 0.44}, {"state": "the leaving gas", "is": "a molecule of IrBr₃", "lengths_Å": {"Ir65–Br70": 2.31}, "bonded_neighbours_Å": {"Ir65": "Br66 2.31, Br67 2.31, Br70 2.31", "Br70": "Ir65 2.31"}, "bader_charges_e": {"Ir65": 0.64, "Br70": -0.17}, "moments_muB": {"molecule": 2.0, "Ir65": 1.24, "Br66": 0.3, "Br67": 0.3, "Br70": 0.17}, "homo_lumo_gap_eV": {"r²SCAN+rVV10": 0.91}}]}, "structures": {"about": "Positions in Å of the reacting groups and the atoms that hold them, with the vacuum along +z. The minima and saddles are r²SCAN+rVV10's. The slab is periodic in its plane, so two bonded atoms may be printed a cell apart.", "the path's start": "Ir49 -0.02 6.27 12.60; Ir50 -1.37 8.59 12.59; Ir51 2.70 1.56 12.65; Ir52 1.27 3.87 12.61; Ir53 2.70 6.30 12.64; Ir54 1.38 8.58 12.56; Ir56 4.14 3.88 12.62; Ir65 2.69 4.60 14.46; Br66 2.70 5.31 16.72; Br67 2.67 1.92 15.14; Br70 -0.92 7.34 14.79", "the saddle": "Ir49 -0.01 6.29 12.61; Ir50 -1.37 8.60 12.56; Ir51 2.70 1.55 12.66; Ir52 1.28 3.88 12.62; Ir53 2.71 6.29 12.64; Ir54 1.37 8.59 12.56; Ir56 4.13 3.88 12.61; Ir65 2.74 4.61 14.47; Br66 3.12 5.21 16.73; Br67 2.67 1.91 15.14; Br70 -0.16 6.84 15.03", "the path's end": "Ir49 0.00 6.28 12.65; Ir50 -1.36 8.60 12.56; Ir51 2.70 1.55 12.65; Ir52 1.29 3.87 12.58; Ir53 2.72 6.30 12.60; Ir54 1.35 8.59 12.57; Ir56 4.12 3.89 12.63; Ir65 2.71 4.69 14.48; Br66 3.56 5.14 16.67; Br67 2.58 1.93 15.12; Br70 0.39 6.08 15.13"}, "notes_on_the_results": {"doubts": ["The single point of the lowest adsorbed product has a force of 0.13 eV/Å, where the run that made its structure had 0.03. That run had no spin, and the single point has moments."]}, "run_times": ["search for an adatom's site with the learned potential PET-MAD and D3(BJ), 2 runs (71 atoms): 491 to 558 s each on 16 vCPUs (AMD EPYC, Intel Xeon).", "r²SCAN+rVV10 relaxation, with the learned potential PET-MAD choosing the steps, 10 runs (67 to 71 atoms): 115 to 786 s each on 16 vCPUs (AMD EPYC, Intel Xeon).", "r²SCAN+rVV10 single point, with a search for lower electronic states, 13 runs (67 to 71 atoms): 827 to 2,802 s each on 16 vCPUs (AMD EPYC, AMD EPYC 9755, Intel Xeon).", "r²SCAN+rVV10 relaxations of a molecule in the DFT code, from several shapes and spins (4 atoms): 1,230 s on 8 vCPUs (AMD EPYC).", "starts for a second search with the learned potential PET-MAD and D3(BJ), 2 runs (71 atoms): 208 to 245 s each on 8 vCPUs (AMD EPYC).", "searches for saddles and their ends with a learned potential, and not DFT, 7 runs (71 atoms): 19 to 61 s each on one shared H100.", "single points on a second search's paths with the learned potential PET-MAD and D3(BJ), 2 runs (71 atoms): 60 to 67 s each on 4 vCPUs (Intel Xeon).", "search for the step's paths with the learned potential PET-MAD and D3(BJ), 2 runs (71 atoms): 557 to 1,101 s each on 16 vCPUs (Intel Xeon).", "r²SCAN+rVV10 search for saddles and their ends in the DFT code, with the learned potential PET-MAD choosing the steps (71 atoms): 2,559 s on 16 vCPUs (AMD EPYC).", "relaxations with the learned potential PET-MAD and D3(BJ) (67 atoms): 232 s on 8 vCPUs (AMD EPYC).", "r²SCAN+rVV10 relaxation of a molecule in the DFT code, with the learned potential PET-MAD choosing the steps, 2 runs (4 atoms): 184 to 504 s each on 8 vCPUs (Intel Xeon).", "r²SCAN+rVV10 single point of a molecule in the DFT code, with a search for lower electronic states, 2 runs (4 atoms): 77 to 170 s each on 8 vCPUs (Intel Xeon).", "rev-vdW-DF2 single point of a molecule in the DFT code, with a search for lower electronic states (4 atoms): 145 s on 8 vCPUs (Intel Xeon).", "RPBE single point of a molecule in the DFT code, with a search for lower electronic states (4 atoms): 79 s on 8 vCPUs (Intel Xeon).", "rev-vdW-DF2 single point, with a search for lower electronic states, 2 runs (71 atoms): 552 to 1,269 s each on 16 vCPUs (Intel Xeon).", "RPBE single point, with a search for lower electronic states, 2 runs (71 atoms): 378 to 570 s each on 16 vCPUs (Intel Xeon).", "rev-vdW-DF2 single points on 3 structures in the DFT code, with a search for lower electronic states (71 atoms): 4,523 s on 16 vCPUs (Intel Xeon).", "RPBE single points on 3 structures in the DFT code, with a search for lower electronic states (71 atoms): 2,392 s on 16 vCPUs (AMD EPYC 9755).", "r²SCAN+rVV10 force constants by finite differences in the DFT code, 4 runs (67 to 71 atoms): 2,514 to 5,552 s each on 16 vCPUs (AMD EPYC, Intel Xeon, Intel Xeon Platinum 8175M).", "r²SCAN+rVV10 force constants by finite differences in the DFT code (4 atoms): 649 s on 8 vCPUs (Intel Xeon).", "relaxations with a learned potential, and not DFT (71 atoms): 1 s on one shared H100.", "r²SCAN+rVV10 rough relaxation of a proposed saddle across its mode in the DFT code, with the learned potential PET-MAD choosing the steps, 3 runs (71 atoms): 157 to 253 s each on 16 vCPUs (AMD EPYC 9755)."]}